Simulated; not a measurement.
{"formula": "LaScGa3", "space_group": "Cmcm", "property": "plasma frequency and Fermi velocity", "method": {"name": "r²SCAN", "program": "The DFT code and BoltzTraP2 26.3.1", "known_error": "In our tests on 28 metals, its plasma frequencies missed the measured ones by 13% in the median and were mostly too high, most of all in the magnets Fe and FeSn, at 1.7 and 2.6 times the measured."}, "notes": ["BoltzTraP2 interpolated the bands from 422 irreducible k-points. The sums over the Fermi surface are at 300 K, without spin–orbit coupling. The plasma frequency is Drude's, unscreened. All electrons are taken to have one mean free path λ, which isn't calculated. Correlations that make electrons heavier are left out."], "values": {"plasma_frequency_eV": 2.73, "rms_fermi_velocity_1e5_m_per_s": 4.13, "resistivity_times_mean_free_path_1e-16_ohm_m2": 27.9, "lowest_plasma_frequency_eV": 1.75, "highest_plasma_frequency_eV": 3.41, "resistivity_times_mean_free_path_along_best_axis_1e-16_ohm_m2": 18.3, "resistivity_times_mean_free_path_along_worst_axis_1e-16_ohm_m2": 65.0}, "structure": {"cell": {"a": 4.307, "b": 25.057, "c": 4.159}, "sites": [["La", "4c", 0, 0.0772, 0.25], ["Sc", "4c", 0, 0.7956, 0.25], ["Ga", "4c", 0, 0.3739, 0.25], ["Ga", "4c", 0, 0.4748, 0.25], ["Ga", "4c", 0, 0.6834, 0.25]], "relaxed_in": "r²SCAN", "starting_structure": "a calculated one from the Alexandria database"}, "ground_state": {"method": "r²SCAN", "program": "dft", "energy_above_hull_meV_per_atom": 39, "magnetic_order": "none"}, "notes_on_the_results": {"notes": ["The plasma frequency is 3.41 eV along c, 2.77 along a and 1.75 along b, with a root mean square of 2.73. On their own k-mesh, these sums have 0.38 states per eV and atom at the Fermi level.", "The resistivity times λ is 18.3 × 10⁻¹⁶ Ω m² along c, 26.6 along a and 65.0 along b, with a harmonic mean of 27.9."]}, "run_times": {"this_property": ["r²SCAN single point with band energies, 5 runs (10 atoms, 196 k-points): from 9 s (bands at 75 k-points) to 21 s (bands at 422 k-points) on 16 vCPUs (AMD EPYC), summing to 83 s.", "BoltzTraP2, band interpolation and Boltzmann transport, 3 runs (10 atoms, 7 bands): from 3 s (75 irreducible k-points) to 4 s (422 irreducible k-points) on 4 vCPUs (AMD EPYC), summing to 11 s.", "Together these used 23 vCPU-minutes."]}}